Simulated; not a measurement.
{"material": "amorphous Al₄₀B₂₉Si₂₆Zr₅ oxide", "family": "silicate glasses and oxynitrides", "design": {"base": "Al", "second": "Si", "second_percent": 26, "third": "Zr", "third_percent": 5, "fourth": "B", "fourth_percent": 29, "nitrogen": 0}, "nominal_atomic_percent": {"Al": 15.07, "B": 10.92, "O": 62.34, "Si": 9.79, "Zr": 1.88}, "method": "The learned potential PET-MAD-S 1.6 cooled 6 melts of about 100 atoms (starting temperature 3900 to 4400 K) at 110 to 120 K/ps, with its pressure corrected to DFT's, to 45% of their starting temperature, and then to 300 K in a few ps. r²SCAN+rVV10 then relaxed each glass's atoms and volume at 0 K. Springs kept the hot anions from pairing. So fast a quench leaves more disorder than a real glass has, and the composition may really crystallise or unmix. VASP then calculated the cells in r²SCAN+rVV10 at one k-point, without spin. A cell counts as relaxed if no force is over 0.15 eV/Å. A learned potential proposes how the ions follow a strain or a field, and directions in which it slides are pinned. That can leave one cell's modulus a fifth too high. The moduli are Voigt's averages, an upper bound. Neighbours are counted within 1.32 times the cation's usual distance to its three nearest anions, and their means are over the cations. The mean bond length averages each kind of bond's median. The formation energy is from the elements' crystals and molecules, whose runs had their own cutoff and k-meshes, with no correction. The electrons' responses are plain r²SCAN's. The spectrum is of independent electrons on a finer mesh, with the empty bands raised by HSE06's shift. Tauc's line is fitted where α is 30,000 to 100,000 per cm, and no gap is given where it ends well below the cells' lowest transitions. The index is at 633 nm, from ε∞ in a finite field, with that spectrum's dispersion.", "check_against_measurements": {"summary": "Against measurements on dense films and bulk glasses of oxides and oxynitrides, this method's mean error, and its root-mean-square error in a change, were: density 1% low and 5% (45 cases); Young's modulus 18% low and 21% (29 cases); index 1% high and 3% (34 cases); dielectric constant κ 3% low and 37% (76 cases); Tauc gap 13% low and 23% (31 cases, and 1 with no value). Over amorphous materials of all sorts, they were 1% high and 2% for 50 bond lengths, and 1% high and 13% for 53 coordination numbers. No formation energy or thermal conductivity was compared.", "properties": {"density": {"bar": "met", "least_change_taken_as_resolved": "12%"}, "Young's modulus": {"bar": "missed, with an error in a change of 21% (23% among films), against a bar of 11% and 64% for predicting no change", "least_change_taken_as_resolved": "26%"}, "refractive index": {"bar": "missed, with an error in a change of 4.1% among films, against a bar of 3.5% and 19% for predicting no change", "least_change_taken_as_resolved": "7%"}, "dielectric constant κ": {"bar": "missed, with an error in a change of 37% (45% among films), against a bar of 15% and 90% for predicting no change", "least_change_taken_as_resolved": "57%"}, "Tauc gap": {"bar": "missed, with an error in a change of 23%, against a bar of 9% and 39% for predicting no change", "least_change_taken_as_resolved": "26%"}, "mean bond length": {"bar": "missed, with an error in a change of 2.7% among films, against a bar of 2% and 22% for predicting no change", "least_change_taken_as_resolved": "4%"}, "mean coordination number": {"bar": "missed, with an error in a change of 13% (15% among films), against a bar of 10% and 69% for predicting no change", "least_change_taken_as_resolved": "17%"}}}, "density_g_per_cm3": {"mean": 2.643, "standard_error": 0.024, "cells": 6}, "youngs_modulus_gpa": {"mean": 77.635, "standard_error": 1.312, "cells": 6}, "refractive_index": {"mean": 1.58, "standard_error": 0.006, "cells": 4}, "static_dielectric_constant": {"mean": 5.793, "standard_error": 0.186, "cells": 4}, "tauc_gap_ev": {"mean": 6.17, "standard_error": 0.183, "cells": 4}, "mean_coordination": {"mean": 4.004, "standard_error": 0.019, "cells": 6}, "mean_bond_length_angstrom": {"mean": 1.679, "standard_error": 0.007, "cells": 6}, "formation_energy_ev_per_atom": {"mean": -2.946, "standard_error": 0.005, "cells": 6}, "reuss_lower_bound_on_youngs_modulus_gpa": 57.541, "neighbours": {"Al": {"O": {"number": 4.456, "median_distance_angstrom": 1.799}}, "B": {"O": {"number": 3.061, "median_distance_angstrom": 1.376}}, "O": {"Al": {"number": 1.072, "median_distance_angstrom": 1.799}, "B": {"number": 0.54, "median_distance_angstrom": 1.376}, "Si": {"number": 0.634, "median_distance_angstrom": 1.618}, "Zr": {"number": 0.174, "median_distance_angstrom": 2.106}}, "Si": {"O": {"number": 4.017, "median_distance_angstrom": 1.618}}, "Zr": {"O": {"number": 5.909, "median_distance_angstrom": 2.106}}}, "spectrum": {"note": "Near and below the gap it includes the defect states that so fast a quench leaves.", "photon_energy_ev": [5.2, 5.7, 6.2, 6.7, 7.2, 7.7, 8.2, 8.7, 9.2], "epsilon_2": [0.002, 0.005, 0.051, 0.105, 0.308, 0.532, 0.732, 0.948, 1.153]}, "notes_on_the_results": {"remarks": ["HSE06's highest filled and lowest empty levels at Γ, which may be a defect's, lie 4.86, 6.02, 6.03, 5.61 eV apart in the cells. It puts the six levels on each side of the gap 1.24 eV further apart, on average, than r²SCAN does.", "Tauc's line is fitted to the cells' mean r²SCAN spectrum of independent electrons, raised by that much, where α is 30,000 to 100,000 cm⁻¹. α first reaches 10,000 cm⁻¹ at 6.30 eV and 100,000 cm⁻¹ at 7.50 eV.", "The cells' own indices are 1.582, 1.563, 1.588, 1.585, and those cells' mean density is 2.619 g/cm³."]}, "run_times": ["melt and quench on the learned potential PET-MAD-S 1.6 (with VASP's single points, to correct its pressure), 6 runs (98 to 101 atoms): 3,332 to 8,113 s each on 4 vCPUs (AMD EPYC, Intel Xeon).", "r²SCAN+rVV10 relaxation in VASP, 6 runs (98 to 101 atoms): 227 to 404 s each on 16 vCPUs (AMD EPYC).", "r²SCAN response to a field in VASP, 4 runs (98 to 101 atoms): 1,243 to 1,605 s each on 16 vCPUs (AMD EPYC).", "r²SCAN response to a field in VASP (again, by damped steps, as the Born charges had missed their sum rule), 2 runs (101 atoms): 1,270 to 1,883 s each on 16 vCPUs (AMD EPYC).", "r²SCAN+rVV10 force constants in VASP, 4 runs (98 to 101 atoms): 279 to 633 s each on 16 vCPUs (AMD EPYC).", "r²SCAN+rVV10 elastic constants in VASP, 6 runs (98 to 101 atoms): 620 to 1,215 s each on 16 vCPUs (AMD EPYC, Intel Xeon).", "HSE06 levels in VASP, 4 runs (98 to 101 atoms): 108 to 176 s each on 16 vCPUs (AMD EPYC).", "r²SCAN optical spectrum in VASP, 4 runs (98 to 101 atoms): 580 to 905 s each on 16 vCPUs (AMD EPYC)."]}